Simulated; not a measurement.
{"material": "amorphous Ti₀.₈Sc₀.₂O₁.₃₈N₀.₃₅ on GaN", "family": "amorphous insulators on GaN and silicon carbide", "design": {"channel": "GaN", "host": "Ti", "guest": "Sc", "share": 0.2, "nitrogen": 0.2}, "what": "one periodic stack of amorphous Ti₀.₈Sc₀.₂O₁.₃₈N₀.₃₅ and GaN(0001), with two interfaces", "formula": "Ga120Sc8Ti33H18N136O63", "method": "Quenched from the melt with the learned potential PET-MAD, and partly relaxed in r²SCAN with the channel's inner planes held. The barriers use this stack's line-up, HSE06 edges for the channel, and dielectric-dependent PBE0 edges for the vibrating glass. The channel is two mirrored halves, whose backs are capped with hydrogen and face each other across a gap.", "check_against_measurements": {"summary": "Barriers for holes were compared with 18 photoemission values from three groups, mostly of simple oxides on GaN. A change of insulator within one group's values was 0.63 eV off, against 1.03 eV for predicting no change, but among the metal oxides alone it was hardly better than predicting no change. Barriers for electrons failed the same check (1.6 eV off, no better than no change), and oxynitrides, the interface's own dipole and the other properties are unchecked.", "properties": {"barrier for holes": {"bar": "missed, with an error in a change of 0.63 eV, where 0.5 was allowed and predicting no change gives 1.03", "least_change_taken_as_resolved": "0.65 eV"}}, "failed": {"barrier for electrons": "an error in a change of 1.63 eV, against a bar of 0.50 and 1.60 for predicting no change"}}, "known_limit": "Against 12 measured cases on GaN and SiC, ten of this method's conduction edges were within about 0.8 eV, as often high as low. MgO's was about 3 eV too low, and that of an oxide of Al and Ti 1.5 eV too high. So a change in the barrier for electrons between insulators was no better than predicting none.", "caveats": ["By our own rule, a cell is partly crystallised if its cations' strongest Bragg peak is over half a perfect crystal's. Glassy ones have 0.15 to 0.4 of it, and some lie between.", "The hybrid's gaps of these glasses can miss those of real films by about 2 eV either way. Silica's is 9.9 eV against a measured 8.9 (Afanas'ev and Stesmans, 2000), and MgO's barriers on GaN are 2.3 eV for holes and 0.1 for electrons, against a measured 1.2 and 2.8 (Supardan and colleagues, 2019)."], "against_photoemission": "This very pair wasn't compared. In the check's TiO₂ on GaN, the insulator's conduction edge over the channel's valence edge is 0.53 eV above one group's measured value, and the barrier for holes is 0.34 eV above one group's measured value. Nitrogen moves the valence edge, and this design may miss by another amount.", "quench_ps": 13.8, "partly_crystallised": false, "strongest_bragg_peak_of_the_cations": 0.422, "barriers_ev": {"electrons": 0.366, "holes": 0.003}, "r2scan_gap_at_one_k_point_ev": 0.042, "largest_force_left_ev_angstrom": 0.105, "structure_from_learned_potential": {"lattice_angstrom": [[9.567, 5.524, 0.0], [-9.567, 5.524, 0.0], [0.0, 0.0, 45.411]], "sites_fractional": [["Ga", 0.0029, 0.4992, 0.6193], ["Ga", 0.1709, 0.8344, 0.615], ["Ga", 0.0039, 0.0052, 0.6163], ["Ga", 0.1672, 0.3326, 0.6176], ["Ga", 0.3364, 0.6689, 0.6173], ["Ga", 0.3357, 0.1682, 0.615], ["Ga", 0.5024, 0.5, 0.6156], ["Ga", 0.6701, 0.8366, 0.6183], ["Ga", 0.5034, 0.0005, 0.6172], ["Ga", 0.6731, 0.3342, 0.6181], ["Ga", 0.833, 0.6689, 0.6183], ["Ga", 0.8363, 0.1664, 0.6186], ["N", 0.1669, 0.6645, 0.6038], ["N", 0.3387, 0.0023, 0.6027], ["N", 0.1691, 0.1695, 0.6022], ["N", 0.3344, 0.5009, 0.604], ["N", 0.5033, 0.8337, 0.6037], ["N", 0.5065, 0.3336, 0.6033], ["N", 0.6676, 0.6692, 0.6037], ["N", 0.8354, 0.0023, 0.6034], ["N", 0.6702, 0.1673, 0.6045], ["N", 0.8382, 0.504, 0.6049], ["N", 0.0014, 0.834, 0.604], ["N", 0.0004, 0.333, 0.6042], ["Ga", 0.1662, 0.6654, 0.5605], ["Ga", 0.3346, 0.0005, 0.5598], ["Ga", 0.1666, 0.1672, 0.5598], ["Ga", 0.3331, 0.5, 0.5605], ["Ga", 0.5007, 0.8332, 0.5605], ["Ga", 0.5014, 0.3333, 0.5602], ["Ga", 0.6672, 0.6676, 0.5605], ["Ga", 0.8333, 0.0005, 0.5605], ["Ga", 0.6674, 0.1668, 0.5608], ["Ga", 0.8344, 0.5008, 0.5611], ["Ga", 0.9996, 0.8332, 0.5605], ["Ga", 0.9998, 0.3331, 0.5609], ["N", 0.0, 0.5, 0.5466], ["N", 0.1667, 0.8333, 0.5466], ["N", 0.0, 0.0, 0.5466], ["N", 0.1667, 0.3333, 0.5466], ["N", 0.3333, 0.6667, 0.5466], ["N", 0.3333, 0.1667, 0.5466], ["N", 0.5, 0.5, 0.5466], ["N", 0.6667, 0.8333, 0.5466], ["N", 0.5, 0.0, 0.5466], ["N", 0.6667, 0.3333, 0.5466], ["N", 0.8333, 0.6667, 0.5466], ["N", 0.8333, 0.1667, 0.5466], ["Ga", 0.0, 0.5, 0.5035], ["Ga", 0.1667, 0.8333, 0.5035], ["Ga", 0.0, 0.0, 0.5035], ["Ga", 0.1667, 0.3333, 0.5035], ["Ga", 0.3333, 0.6667, 0.5035], ["Ga", 0.3333, 0.1667, 0.5035], ["Ga", 0.5, 0.5, 0.5035], ["Ga", 0.6667, 0.8333, 0.5035], ["Ga", 0.5, 0.0, 0.5035], ["Ga", 0.6667, 0.3333, 0.5035], ["Ga", 0.8333, 0.6667, 0.5035], ["Ga", 0.8333, 0.1667, 0.5035], ["N", 0.1667, 0.6667, 0.4894], ["N", 0.3333, 1.0, 0.4894], ["N", 0.1667, 0.1667, 0.4894], ["N", 0.3333, 0.5, 0.4894], ["N", 0.5, 0.8333, 0.4894], ["N", 0.5, 0.3333, 0.4894], ["N", 0.6667, 0.6667, 0.4894], ["N", 0.8333, 1.0, 0.4894], ["N", 0.6667, 0.1667, 0.4894], ["N", 0.8333, 0.5, 0.4894], ["N", 0.0, 0.8333, 0.4894], ["N", 1.0, 0.3333, 0.4894], ["Ga", 0.1667, 0.6667, 0.4463], ["Ga", 0.3333, 1.0, 0.4463], ["Ga", 0.1667, 0.1667, 0.4463], ["Ga", 0.3333, 0.5, 0.4463], ["Ga", 0.5, 0.8333, 0.4463], ["Ga", 0.5, 0.3333, 0.4463], ["Ga", 0.6667, 0.6667, 0.4463], ["Ga", 0.8333, 1.0, 0.4463], ["Ga", 0.6667, 0.1667, 0.4463], ["Ga", 0.8333, 0.5, 0.4463], ["Ga", 0.0, 0.8333, 0.4463], ["Ga", 1.0, 0.3333, 0.4463], ["N", 0.0, 0.5, 0.4322], ["N", 0.1667, 0.8333, 0.4322], ["N", 0.0, 0.0, 0.4322], ["N", 0.1667, 0.3333, 0.4322], ["N", 0.3333, 0.6667, 0.4322], ["N", 0.3333, 0.1667, 0.4322], ["N", 0.5, 0.5, 0.4322], ["N", 0.6667, 0.8333, 0.4322], ["N", 0.5, 0.0, 0.4322], ["N", 0.6667, 0.3333, 0.4322], ["N", 0.8333, 0.6667, 0.4322], ["N", 0.8333, 0.1667, 0.4322], ["Ga", 0.0, 0.5, 0.3891], ["Ga", 0.1667, 0.8333, 0.3891], ["Ga", 0.0, 0.0, 0.3891], ["Ga", 0.1667, 0.3333, 0.3891], ["Ga", 0.3333, 0.6667, 0.3891], ["Ga", 0.3333, 0.1667, 0.3891], ["Ga", 0.5, 0.5, 0.3891], ["Ga", 0.6667, 0.8333, 0.3891], ["Ga", 0.5, 0.0, 0.3891], ["Ga", 0.6667, 0.3333, 0.3891], ["Ga", 0.8333, 0.6667, 0.3891], ["Ga", 0.8333, 0.1667, 0.3891], ["N", 0.1667, 0.6667, 0.375], ["N", 0.3333, 1.0, 0.375], ["N", 0.1667, 0.1667, 0.375], ["N", 0.3333, 0.5, 0.375], ["N", 0.5, 0.8333, 0.375], ["N", 0.5, 0.3333, 0.375], ["N", 0.6667, 0.6667, 0.375], ["N", 0.8333, 1.0, 0.375], ["N", 0.6667, 0.1667, 0.375], ["N", 0.8333, 0.5, 0.375], ["N", 0.0, 0.8333, 0.375], ["N", 1.0, 0.3333, 0.375], ["H", 0.3333, 1.0, 0.3525], ["H", 0.1667, 0.1667, 0.3525], ["H", 0.3333, 0.5, 0.3525], ["H", 0.5, 0.8333, 0.3525], ["H", 0.6667, 0.6667, 0.3525], ["H", 0.6667, 0.1667, 0.3525], ["H", 0.8333, 0.5, 0.3525], ["H", 0.0, 0.8333, 0.3525], ["H", 1.0, 0.3333, 0.3525], ["Ga", 0.9951, 0.5008, 0.9987], ["Ga", 0.1636, 0.834, 0.9988], ["Ga", 0.9992, 0.9984, 0.0001], ["Ga", 0.1662, 0.3367, 0.0028], ["Ga", 0.3304, 0.6688, 0.9985], ["Ga", 0.3331, 0.1706, 0.9968], ["Ga", 0.4951, 0.5012, 0.0018], ["Ga", 0.6656, 0.8353, 0.0077], ["Ga", 0.4988, 0.0041, 0.9994], ["Ga", 0.6641, 0.3338, 0.9982], ["Ga", 0.8307, 0.6628, 0.001], ["Ga", 0.831, 0.1706, 0.0015], ["N", 0.1637, 0.6673, 0.0129], ["N", 0.3306, 0.0014, 0.0124], ["N", 0.165, 0.1668, 0.0132], ["N", 0.3321, 0.506, 0.0153], ["N", 0.4977, 0.836, 0.0136], ["N", 0.4993, 0.3356, 0.0138], ["N", 0.6658, 0.6678, 0.0142], ["N", 0.8335, 0.0031, 0.014], ["N", 0.6624, 0.1671, 0.0141], ["N", 0.8291, 0.4973, 0.0143], ["N", 0.9981, 0.8309, 0.0142], ["N", 0.9976, 0.3357, 0.0146], ["Ga", 0.1658, 0.6665, 0.0565], ["Ga", 0.3326, 0.0005, 0.0563], ["Ga", 0.1676, 0.1666, 0.0568], ["Ga", 0.3334, 0.5013, 0.0579], ["Ga", 0.4975, 0.8336, 0.0579], ["Ga", 0.5001, 0.3326, 0.0568], ["Ga", 0.6669, 0.665, 0.0583], ["Ga", 0.8355, 0.0023, 0.0581], ["Ga", 0.6657, 0.1671, 0.0572], ["Ga", 0.8328, 0.4987, 0.0571], ["Ga", 0.0005, 0.8328, 0.0572], ["Ga", 0.9999, 0.3345, 0.0575], ["N", 0.0, 0.5, 0.0713], ["N", 0.1667, 0.8333, 0.0713], ["N", 0.0, 0.0, 0.0713], ["N", 0.1667, 0.3333, 0.0713], ["N", 0.3333, 0.6667, 0.0713], ["N", 0.3333, 0.1667, 0.0713], ["N", 0.5, 0.5, 0.0713], ["N", 0.6667, 0.8333, 0.0713], ["N", 0.5, 0.0, 0.0713], ["N", 0.6667, 0.3333, 0.0713], ["N", 0.8333, 0.6667, 0.0713], ["N", 0.8333, 0.1667, 0.0713], ["Ga", 0.0, 0.5, 0.1144], ["Ga", 0.1667, 0.8333, 0.1144], ["Ga", 0.0, 0.0, 0.1144], ["Ga", 0.1667, 0.3333, 0.1144], ["Ga", 0.3333, 0.6667, 0.1144], ["Ga", 0.3333, 0.1667, 0.1144], ["Ga", 0.5, 0.5, 0.1144], ["Ga", 0.6667, 0.8333, 0.1144], ["Ga", 0.5, 0.0, 0.1144], ["Ga", 0.6667, 0.3333, 0.1144], ["Ga", 0.8333, 0.6667, 0.1144], ["Ga", 0.8333, 0.1667, 0.1144], ["N", 0.1667, 0.6667, 0.1285], ["N", 0.3333, 1.0, 0.1285], ["N", 0.1667, 0.1667, 0.1285], ["N", 0.3333, 0.5, 0.1285], ["N", 0.5, 0.8333, 0.1285], ["N", 0.5, 0.3333, 0.1285], ["N", 0.6667, 0.6667, 0.1285], ["N", 0.8333, 1.0, 0.1285], ["N", 0.6667, 0.1667, 0.1285], ["N", 0.8333, 0.5, 0.1285], ["N", 0.0, 0.8333, 0.1285], ["N", 1.0, 0.3333, 0.1285], ["Ga", 0.1667, 0.6667, 0.1716], ["Ga", 0.3333, 1.0, 0.1716], ["Ga", 0.1667, 0.1667, 0.1716], ["Ga", 0.3333, 0.5, 0.1716], ["Ga", 0.5, 0.8333, 0.1716], ["Ga", 0.5, 0.3333, 0.1716], ["Ga", 0.6667, 0.6667, 0.1716], ["Ga", 0.8333, 1.0, 0.1716], ["Ga", 0.6667, 0.1667, 0.1716], ["Ga", 0.8333, 0.5, 0.1716], ["Ga", 0.0, 0.8333, 0.1716], ["Ga", 1.0, 0.3333, 0.1716], ["N", 0.0, 0.5, 0.1857], ["N", 0.1667, 0.8333, 0.1857], ["N", 0.0, 0.0, 0.1857], ["N", 0.1667, 0.3333, 0.1857], ["N", 0.3333, 0.6667, 0.1857], ["N", 0.3333, 0.1667, 0.1857], ["N", 0.5, 0.5, 0.1857], ["N", 0.6667, 0.8333, 0.1857], ["N", 0.5, 0.0, 0.1857], ["N", 0.6667, 0.3333, 0.1857], ["N", 0.8333, 0.6667, 0.1857], ["N", 0.8333, 0.1667, 0.1857], ["Ga", 0.0, 0.5, 0.2288], ["Ga", 0.1667, 0.8333, 0.2288], ["Ga", 0.0, 0.0, 0.2288], ["Ga", 0.1667, 0.3333, 0.2288], ["Ga", 0.3333, 0.6667, 0.2288], ["Ga", 0.3333, 0.1667, 0.2288], ["Ga", 0.5, 0.5, 0.2288], ["Ga", 0.6667, 0.8333, 0.2288], ["Ga", 0.5, 0.0, 0.2288], ["Ga", 0.6667, 0.3333, 0.2288], ["Ga", 0.8333, 0.6667, 0.2288], ["Ga", 0.8333, 0.1667, 0.2288], ["N", 0.1667, 0.6667, 0.2429], ["N", 0.3333, 1.0, 0.2429], ["N", 0.1667, 0.1667, 0.2429], ["N", 0.3333, 0.5, 0.2429], ["N", 0.5, 0.8333, 0.2429], ["N", 0.5, 0.3333, 0.2429], ["N", 0.6667, 0.6667, 0.2429], ["N", 0.8333, 1.0, 0.2429], ["N", 0.6667, 0.1667, 0.2429], ["N", 0.8333, 0.5, 0.2429], ["N", 0.0, 0.8333, 0.2429], ["N", 1.0, 0.3333, 0.2429], ["H", 0.3333, 1.0, 0.2653], ["H", 0.1667, 0.1667, 0.2653], ["H", 0.3333, 0.5, 0.2653], ["H", 0.5, 0.8333, 0.2653], ["H", 0.6667, 0.6667, 0.2653], ["H", 0.6667, 0.1667, 0.2653], ["H", 0.8333, 0.5, 0.2653], ["H", 0.0, 0.8333, 0.2653], ["H", 1.0, 0.3333, 0.2653], ["O", 0.7939, 0.7977, 0.7604], ["O", 0.8254, 0.1822, 0.9608], ["O", 0.0089, 0.1335, 0.7575], ["Ti", 0.488, 0.8515, 0.7483], ["Sc", 0.3599, 0.1519, 0.7312], ["Ti", 0.7906, 0.5647, 0.7505], ["O", 0.8987, 0.3111, 0.7609], ["O", 0.5553, 0.9385, 0.8514], ["Ti", 0.8423, 0.3432, 0.6859], ["O", 0.3282, 0.6853, 0.6584], ["N", 0.892, 0.8546, 0.9064], ["O", 0.1468, 0.7819, 0.7995], ["Ti", 0.7037, 0.1985, 0.7528], ["Sc", 0.3166, 0.8202, 0.8567], ["N", 0.7326, 0.0408, 0.9115], ["O", 0.0832, 0.9718, 0.8667], ["O", 0.7094, 0.3497, 0.6594], ["Ti", 0.965, 0.7764, 0.8789], ["O", 0.4636, 0.6761, 0.7534], ["N", 0.6652, 0.3282, 0.9557], ["O", 0.1589, 0.3662, 0.8537], ["O", 0.9765, 0.9543, 0.9608], ["O", 0.9992, 0.6983, 0.7437], ["N", 0.7139, 0.179, 0.7108], ["Ti", 0.3208, 0.5152, 0.9419], ["O", 0.1784, 0.6668, 0.7018], ["O", 0.3267, 0.8269, 0.9011], ["Sc", 0.6473, 0.9698, 0.8099], ["Sc", 0.479, 0.5087, 0.736], ["Ti", 0.8572, 0.862, 0.6774], ["O", 0.4737, 0.3407, 0.7054], ["O", 0.8331, 0.166, 0.6611], ["O", 0.7077, 0.1689, 0.8003], ["Ti", 0.6666, 0.0786, 0.8772], ["N", 0.3416, 0.6883, 0.9558], ["O", 0.6256, 0.3708, 0.8236], ["Ti", 0.7721, 0.334, 0.8194], ["Ti", 0.9987, 0.6657, 0.8211], ["Ti", 0.6914, 0.0223, 0.6878], ["N", 0.9669, 0.4771, 0.8203], ["O", 0.5018, 0.0032, 0.9567], ["O", 0.3758, 0.4285, 0.9107], ["Ti", 0.1987, 0.1724, 0.7841], ["Ti", 0.3562, 0.8411, 0.6793], ["Sc", 0.6706, 0.4911, 0.6827], ["N", 0.6797, 0.0008, 0.7576], ["O", 0.2873, 0.6367, 0.8302], ["O", 0.3627, 0.2176, 0.8082], ["O", 0.6546, 0.4339, 0.9035], ["O", 0.8298, 0.6486, 0.9597], ["N", 0.006, 0.0112, 0.6585], ["O", 0.3529, 0.1981, 0.9574], ["O", 0.3256, 0.8578, 0.7486], ["Ti", 0.0345, 0.1766, 0.6869], ["Ti", 0.1798, 0.9946, 0.6771], ["O", 0.1638, 0.8348, 0.9559], ["O", 0.856, 0.6408, 0.792], ["Ti", 0.3298, 0.8401, 0.9396], ["N", 0.8441, 0.4924, 0.7089], ["O", 0.6113, 0.5275, 0.773], ["O", 0.3319, 0.4803, 0.703], ["O", 0.7299, 0.3904, 0.7683], ["Ti", 0.8875, 0.0256, 0.9016], ["Ti", 0.9645, 0.8071, 0.9408], ["N", 0.1947, 0.0263, 0.7601], ["Ti", 0.2579, 0.1035, 0.8444], ["Ti", 0.1728, 0.4835, 0.6855], ["Ti", 0.1325, 0.4566, 0.8218], ["Ti", 0.944, 0.9664, 0.8382], ["O", 0.0493, 0.1982, 0.9091], ["O", 0.3581, 0.2441, 0.8703], ["O", 0.4981, 0.4684, 0.6562], ["O", 0.2064, 0.8611, 0.6556], ["O", 0.3741, 0.3191, 0.7588], ["Ti", 0.7373, 0.7157, 0.7974], ["Ti", 0.8367, 0.9773, 0.7489], ["O", 0.8596, 0.0458, 0.8616], ["O", 0.0932, 0.7299, 0.8569], ["O", 0.4759, 0.509, 0.9612], ["O", 0.312, 0.167, 0.6557], ["O", 0.1764, 0.4696, 0.9107], ["Ti", 0.5281, 0.3296, 0.7846], ["O", 0.0129, 0.835, 0.6955], ["N", 0.1602, 0.3412, 0.7923], ["O", 0.5078, 0.8733, 0.7062], ["O", 0.5554, 0.6582, 0.812], ["O", 0.8762, 0.755, 0.8401], ["O", 0.7336, 0.2538, 0.856], ["O", 0.7016, 0.8643, 0.6591], ["O", 0.3391, 0.0012, 0.8449], ["Ti", 0.4008, 0.6506, 0.7967], ["O", 0.1724, 0.3764, 0.9626], ["O", 0.6811, 0.5939, 0.7204], ["N", 0.0954, 0.0821, 0.8173], ["O", 0.8057, 0.6734, 0.6595], ["O", 0.0081, 0.4786, 0.6609], ["Sc", 0.5707, 0.2984, 0.8716], ["O", 0.565, 0.1413, 0.8996], ["Ti", 0.816, 0.4734, 0.9313], ["Ti", 0.3446, 0.3393, 0.6778], ["Sc", 0.4908, 0.3595, 0.9371], ["O", 0.5097, 0.9803, 0.6584], ["O", 0.1851, 0.1634, 0.7026], ["Ti", 0.1686, 0.8506, 0.7621], ["Ti", 0.2068, 0.3424, 0.8901], ["O", 0.5172, 0.1797, 0.759], ["O", 0.4613, 0.8384, 0.7928], ["O", 0.8342, 0.3332, 0.9141], ["O", 0.7944, 0.9075, 0.809], ["O", 0.3118, 0.9944, 0.7014], ["O", 0.9703, 0.4874, 0.9579], ["Sc", 0.9977, 0.3389, 0.9364], ["Ti", 0.6708, 0.1628, 0.9376], ["N", 0.0381, 0.3381, 0.7087], ["Ti", 0.0133, 0.666, 0.7038], ["Ti", 0.0585, 0.3266, 0.7543], ["N", 0.1667, 0.3308, 0.66], ["N", 0.222, 0.4824, 0.7799], ["O", 0.9544, 0.6611, 0.91], ["N", 0.8431, 0.992, 0.7064]]}, "structure_after_r2scan": {"lattice_angstrom": [[9.567, 5.524, 0.0], [-9.567, 5.524, 0.0], [0.0, 0.0, 45.411]], "sites_fractional": [["Ga", 0.0006, 0.498, 0.6199], ["Ga", 0.1688, 0.833, 0.6158], ["Ga", 0.0014, 0.0026, 0.6166], ["Ga", 0.1659, 0.332, 0.6179], ["Ga", 0.3341, 0.6674, 0.6185], ["Ga", 0.3338, 0.1661, 0.6155], ["Ga", 0.4998, 0.4975, 0.6168], ["Ga", 0.668, 0.834, 0.6184], ["Ga", 0.5016, 0.9984, 0.618], ["Ga", 0.6708, 0.3322, 0.6186], ["Ga", 0.8309, 0.6658, 0.6191], ["Ga", 0.8353, 0.1651, 0.619], ["N", 0.1653, 0.6635, 0.604], ["N", 0.3373, 0.0005, 0.6029], ["N", 0.1674, 0.1679, 0.6023], ["N", 0.3337, 0.5006, 0.6041], ["N", 0.501, 0.8318, 0.6039], ["N", 0.5046, 0.3318, 0.6035], ["N", 0.6657, 0.6662, 0.604], ["N", 0.8333, 0.0006, 0.6033], ["N", 0.6688, 0.1654, 0.6047], ["N", 0.836, 0.5017, 0.6049], ["N", 0.9991, 0.8316, 0.6041], ["N", 0.9988, 0.3323, 0.6042], ["Ga", 0.1661, 0.6653, 0.5609], ["Ga", 0.3345, 0.0003, 0.5602], ["Ga", 0.1663, 0.1671, 0.56], ["Ga", 0.3332, 0.5003, 0.561], ["Ga", 0.5002, 0.8329, 0.561], ["Ga", 0.5012, 0.3333, 0.5606], ["Ga", 0.6668, 0.6671, 0.5609], ["Ga", 0.8331, 0.0005, 0.5607], ["Ga", 0.6671, 0.1666, 0.5612], ["Ga", 0.8342, 0.5007, 0.5615], ["Ga", 0.9993, 0.8327, 0.5609], ["Ga", 0.9996, 0.3332, 0.5612], ["N", 0.0, 0.5, 0.5466], ["N", 0.1667, 0.8333, 0.5466], ["N", 0.0, 0.0, 0.5466], ["N", 0.1667, 0.3333, 0.5466], ["N", 0.3333, 0.6667, 0.5466], ["N", 0.3333, 0.1667, 0.5466], ["N", 0.5, 0.5, 0.5466], ["N", 0.6667, 0.8333, 0.5466], ["N", 0.5, 0.0, 0.5466], ["N", 0.6667, 0.3333, 0.5466], ["N", 0.8333, 0.6667, 0.5466], ["N", 0.8333, 0.1667, 0.5466], ["Ga", 0.0, 0.5, 0.5035], ["Ga", 0.1667, 0.8333, 0.5035], ["Ga", 0.0, 0.0, 0.5035], ["Ga", 0.1667, 0.3333, 0.5035], ["Ga", 0.3333, 0.6667, 0.5035], ["Ga", 0.3333, 0.1667, 0.5035], ["Ga", 0.5, 0.5, 0.5035], ["Ga", 0.6667, 0.8333, 0.5035], ["Ga", 0.5, 0.0, 0.5035], ["Ga", 0.6667, 0.3333, 0.5035], ["Ga", 0.8333, 0.6667, 0.5035], ["Ga", 0.8333, 0.1667, 0.5035], ["N", 0.1667, 0.6667, 0.4894], ["N", 0.3333, 1.0, 0.4894], ["N", 0.1667, 0.1667, 0.4894], ["N", 0.3333, 0.5, 0.4894], ["N", 0.5, 0.8333, 0.4894], ["N", 0.5, 0.3333, 0.4894], ["N", 0.6667, 0.6667, 0.4894], ["N", 0.8333, 1.0, 0.4894], ["N", 0.6667, 0.1667, 0.4894], ["N", 0.8333, 0.5, 0.4894], ["N", 0.0, 0.8333, 0.4894], ["N", 1.0, 0.3333, 0.4894], ["Ga", 0.1667, 0.6667, 0.4463], ["Ga", 0.3333, 1.0, 0.4463], ["Ga", 0.1667, 0.1667, 0.4463], ["Ga", 0.3333, 0.5, 0.4463], ["Ga", 0.5, 0.8333, 0.4463], ["Ga", 0.5, 0.3333, 0.4463], ["Ga", 0.6667, 0.6667, 0.4463], ["Ga", 0.8333, 1.0, 0.4463], ["Ga", 0.6667, 0.1667, 0.4463], ["Ga", 0.8333, 0.5, 0.4463], ["Ga", 0.0, 0.8333, 0.4463], ["Ga", 1.0, 0.3333, 0.4463], ["N", 0.0, 0.5, 0.4322], ["N", 0.1667, 0.8333, 0.4322], ["N", 0.0, 0.0, 0.4322], ["N", 0.1667, 0.3333, 0.4322], ["N", 0.3333, 0.6667, 0.4322], ["N", 0.3333, 0.1667, 0.4322], ["N", 0.5, 0.5, 0.4322], ["N", 0.6667, 0.8333, 0.4322], ["N", 0.5, 0.0, 0.4322], ["N", 0.6667, 0.3333, 0.4322], ["N", 0.8333, 0.6667, 0.4322], ["N", 0.8333, 0.1667, 0.4322], ["Ga", 0.0, 0.5, 0.3891], ["Ga", 0.1667, 0.8333, 0.3891], ["Ga", 0.0, 0.0, 0.3891], ["Ga", 0.1667, 0.3333, 0.3891], ["Ga", 0.3333, 0.6667, 0.3891], ["Ga", 0.3333, 0.1667, 0.3891], ["Ga", 0.5, 0.5, 0.3891], ["Ga", 0.6667, 0.8333, 0.3891], ["Ga", 0.5, 0.0, 0.3891], ["Ga", 0.6667, 0.3333, 0.3891], ["Ga", 0.8333, 0.6667, 0.3891], ["Ga", 0.8333, 0.1667, 0.3891], ["N", 0.1667, 0.6667, 0.375], ["N", 0.3333, 1.0, 0.375], ["N", 0.1667, 0.1667, 0.375], ["N", 0.3333, 0.5, 0.375], ["N", 0.5, 0.8333, 0.375], ["N", 0.5, 0.3333, 0.375], ["N", 0.6667, 0.6667, 0.375], ["N", 0.8333, 1.0, 0.375], ["N", 0.6667, 0.1667, 0.375], ["N", 0.8333, 0.5, 0.375], ["N", 0.0, 0.8333, 0.375], ["N", 1.0, 0.3333, 0.375], ["H", 0.3333, 1.0, 0.3525], ["H", 0.1667, 0.1667, 0.3525], ["H", 0.3333, 0.5, 0.3525], ["H", 0.5, 0.8333, 0.3525], ["H", 0.6667, 0.6667, 0.3525], ["H", 0.6667, 0.1667, 0.3525], ["H", 0.8333, 0.5, 0.3525], ["H", 0.0, 0.8333, 0.3525], ["H", 1.0, 0.3333, 0.3525], ["Ga", 0.9962, 0.4997, 0.9981], ["Ga", 0.1652, 0.8333, 0.9985], ["Ga", 0.0007, 0.9979, 0.0003], ["Ga", 0.1674, 0.3364, 0.0023], ["Ga", 0.3317, 0.6678, 0.9982], ["Ga", 0.3344, 0.1702, 0.9968], ["Ga", 0.496, 0.5003, 0.0013], ["Ga", 0.6666, 0.8349, 0.0069], ["Ga", 0.5003, 0.0038, 0.9991], ["Ga", 0.6661, 0.3336, 0.9976], ["Ga", 0.8315, 0.6623, 0.001], ["Ga", 0.8328, 0.1704, 0.001], ["N", 0.1647, 0.6665, 0.0129], ["N", 0.3322, 0.001, 0.0126], ["N", 0.1664, 0.1668, 0.0134], ["N", 0.3333, 0.5052, 0.0154], ["N", 0.4992, 0.8358, 0.0138], ["N", 0.5009, 0.3354, 0.0138], ["N", 0.6664, 0.6676, 0.0143], ["N", 0.8345, 0.0024, 0.0142], ["N", 0.6641, 0.1668, 0.0141], ["N", 0.8311, 0.497, 0.0144], ["N", 0.9996, 0.83, 0.0146], ["N", 0.9992, 0.3355, 0.0146], ["Ga", 0.1657, 0.6663, 0.0562], ["Ga", 0.3328, 0.0005, 0.0561], ["Ga", 0.1678, 0.1669, 0.0566], ["Ga", 0.3334, 0.5012, 0.0576], ["Ga", 0.4977, 0.8336, 0.0575], ["Ga", 0.5004, 0.3327, 0.0565], ["Ga", 0.6668, 0.665, 0.058], ["Ga", 0.8354, 0.0022, 0.0578], ["Ga", 0.6658, 0.1672, 0.0569], ["Ga", 0.833, 0.4985, 0.0568], ["Ga", 0.0007, 0.8325, 0.0571], ["Ga", 0.0001, 0.3347, 0.0572], ["N", 0.0, 0.5, 0.0713], ["N", 0.1667, 0.8333, 0.0713], ["N", 0.0, 0.0, 0.0713], ["N", 0.1667, 0.3333, 0.0713], ["N", 0.3333, 0.6667, 0.0713], ["N", 0.3333, 0.1667, 0.0713], ["N", 0.5, 0.5, 0.0713], ["N", 0.6667, 0.8333, 0.0713], ["N", 0.5, 0.0, 0.0713], ["N", 0.6667, 0.3333, 0.0713], ["N", 0.8333, 0.6667, 0.0713], ["N", 0.8333, 0.1667, 0.0713], ["Ga", 0.0, 0.5, 0.1144], ["Ga", 0.1667, 0.8333, 0.1144], ["Ga", 0.0, 0.0, 0.1144], ["Ga", 0.1667, 0.3333, 0.1144], ["Ga", 0.3333, 0.6667, 0.1144], ["Ga", 0.3333, 0.1667, 0.1144], ["Ga", 0.5, 0.5, 0.1144], ["Ga", 0.6667, 0.8333, 0.1144], ["Ga", 0.5, 0.0, 0.1144], ["Ga", 0.6667, 0.3333, 0.1144], ["Ga", 0.8333, 0.6667, 0.1144], ["Ga", 0.8333, 0.1667, 0.1144], ["N", 0.1667, 0.6667, 0.1285], ["N", 0.3333, 1.0, 0.1285], ["N", 0.1667, 0.1667, 0.1285], ["N", 0.3333, 0.5, 0.1285], ["N", 0.5, 0.8333, 0.1285], ["N", 0.5, 0.3333, 0.1285], ["N", 0.6667, 0.6667, 0.1285], ["N", 0.8333, 1.0, 0.1285], ["N", 0.6667, 0.1667, 0.1285], ["N", 0.8333, 0.5, 0.1285], ["N", 0.0, 0.8333, 0.1285], ["N", 1.0, 0.3333, 0.1285], ["Ga", 0.1667, 0.6667, 0.1716], ["Ga", 0.3333, 1.0, 0.1716], ["Ga", 0.1667, 0.1667, 0.1716], ["Ga", 0.3333, 0.5, 0.1716], ["Ga", 0.5, 0.8333, 0.1716], ["Ga", 0.5, 0.3333, 0.1716], ["Ga", 0.6667, 0.6667, 0.1716], ["Ga", 0.8333, 1.0, 0.1716], ["Ga", 0.6667, 0.1667, 0.1716], ["Ga", 0.8333, 0.5, 0.1716], ["Ga", 0.0, 0.8333, 0.1716], ["Ga", 1.0, 0.3333, 0.1716], ["N", 0.0, 0.5, 0.1857], ["N", 0.1667, 0.8333, 0.1857], ["N", 0.0, 0.0, 0.1857], ["N", 0.1667, 0.3333, 0.1857], ["N", 0.3333, 0.6667, 0.1857], ["N", 0.3333, 0.1667, 0.1857], ["N", 0.5, 0.5, 0.1857], ["N", 0.6667, 0.8333, 0.1857], ["N", 0.5, 0.0, 0.1857], ["N", 0.6667, 0.3333, 0.1857], ["N", 0.8333, 0.6667, 0.1857], ["N", 0.8333, 0.1667, 0.1857], ["Ga", 0.0, 0.5, 0.2288], ["Ga", 0.1667, 0.8333, 0.2288], ["Ga", 0.0, 0.0, 0.2288], ["Ga", 0.1667, 0.3333, 0.2288], ["Ga", 0.3333, 0.6667, 0.2288], ["Ga", 0.3333, 0.1667, 0.2288], ["Ga", 0.5, 0.5, 0.2288], ["Ga", 0.6667, 0.8333, 0.2288], ["Ga", 0.5, 0.0, 0.2288], ["Ga", 0.6667, 0.3333, 0.2288], ["Ga", 0.8333, 0.6667, 0.2288], ["Ga", 0.8333, 0.1667, 0.2288], ["N", 0.1667, 0.6667, 0.2429], ["N", 0.3333, 1.0, 0.2429], ["N", 0.1667, 0.1667, 0.2429], ["N", 0.3333, 0.5, 0.2429], ["N", 0.5, 0.8333, 0.2429], ["N", 0.5, 0.3333, 0.2429], ["N", 0.6667, 0.6667, 0.2429], ["N", 0.8333, 1.0, 0.2429], ["N", 0.6667, 0.1667, 0.2429], ["N", 0.8333, 0.5, 0.2429], ["N", 0.0, 0.8333, 0.2429], ["N", 1.0, 0.3333, 0.2429], ["H", 0.3333, 1.0, 0.2653], ["H", 0.1667, 0.1667, 0.2653], ["H", 0.3333, 0.5, 0.2653], ["H", 0.5, 0.8333, 0.2653], ["H", 0.6667, 0.6667, 0.2653], ["H", 0.6667, 0.1667, 0.2653], ["H", 0.8333, 0.5, 0.2653], ["H", 0.0, 0.8333, 0.2653], ["H", 1.0, 0.3333, 0.2653], ["O", 0.7785, 0.7992, 0.7588], ["O", 0.8306, 0.1804, 0.9608], ["O", 0.0075, 0.1289, 0.758], ["Ti", 0.4799, 0.8421, 0.749], ["Sc", 0.3507, 0.1471, 0.7309], ["Ti", 0.7862, 0.5499, 0.7498], ["O", 0.8945, 0.3055, 0.7598], ["O", 0.5542, 0.9343, 0.8518], ["Ti", 0.8366, 0.3375, 0.6863], ["O", 0.3195, 0.6798, 0.6591], ["N", 0.8946, 0.8522, 0.9078], ["O", 0.1379, 0.7784, 0.8], ["Ti", 0.697, 0.1924, 0.7534], ["Sc", 0.3214, 0.8222, 0.8569], ["N", 0.7369, 0.0403, 0.9123], ["O", 0.0794, 0.9702, 0.8677], ["O", 0.7021, 0.3435, 0.6595], ["Ti", 0.9777, 0.7738, 0.8797], ["O", 0.4573, 0.668, 0.7536], ["N", 0.6668, 0.3266, 0.9557], ["O", 0.1531, 0.3611, 0.8545], ["O", 0.9793, 0.9529, 0.9616], ["O", 0.9886, 0.6892, 0.7439], ["N", 0.7083, 0.1731, 0.7108], ["Ti", 0.3204, 0.5118, 0.9406], ["O", 0.1706, 0.6652, 0.7023], ["O", 0.3292, 0.8236, 0.9015], ["Sc", 0.6433, 0.9603, 0.8095], ["Sc", 0.4693, 0.4971, 0.7361], ["Ti", 0.8509, 0.8563, 0.6779], ["O", 0.4665, 0.3359, 0.7062], ["O", 0.8378, 0.1643, 0.6611], ["O", 0.707, 0.1609, 0.8003], ["Ti", 0.6738, 0.0762, 0.8761], ["N", 0.3438, 0.6865, 0.9561], ["O", 0.6085, 0.3532, 0.8247], ["Ti", 0.7635, 0.3303, 0.8169], ["Ti", 0.9908, 0.6629, 0.8221], ["Ti", 0.6783, 0.0152, 0.6881], ["N", 0.9589, 0.4748, 0.8215], ["O", 0.5039, 1.0, 0.9571], ["O", 0.3813, 0.4275, 0.9109], ["Ti", 0.1818, 0.1584, 0.7832], ["Ti", 0.3465, 0.8405, 0.6804], ["Sc", 0.6589, 0.4804, 0.6831], ["N", 0.6724, 0.9943, 0.7579], ["O", 0.2798, 0.6334, 0.8313], ["O", 0.3464, 0.2077, 0.8088], ["O", 0.6494, 0.4185, 0.9026], ["O", 0.8255, 0.6463, 0.9604], ["N", 0.0004, 0.0038, 0.6584], ["O", 0.3532, 0.1952, 0.9576], ["O", 0.3169, 0.8475, 0.7496], ["Ti", 0.0131, 0.1725, 0.685], ["Ti", 0.1705, 0.9949, 0.6783], ["O", 0.1668, 0.8321, 0.9565], ["O", 0.8456, 0.6403, 0.7936], ["Ti", 0.3312, 0.837, 0.9398], ["N", 0.8358, 0.4795, 0.7105], ["O", 0.6018, 0.5113, 0.7721], ["O", 0.3207, 0.471, 0.7044], ["O", 0.7263, 0.3788, 0.7731], ["Ti", 0.8921, 0.0221, 0.9018], ["Ti", 0.9609, 0.8032, 0.9413], ["N", 0.1873, 0.0175, 0.7604], ["Ti", 0.2468, 0.0988, 0.8444], ["Ti", 0.1705, 0.4822, 0.6855], ["Ti", 0.1233, 0.4526, 0.8232], ["Ti", 0.9315, 0.948, 0.839], ["O", 0.0551, 0.194, 0.9088], ["O", 0.3313, 0.2415, 0.8712], ["O", 0.4889, 0.4601, 0.6568], ["O", 0.2004, 0.8596, 0.6559], ["O", 0.3571, 0.3077, 0.7593], ["Ti", 0.7149, 0.6993, 0.7932], ["Ti", 0.8311, 0.9779, 0.7474], ["O", 0.855, 0.0388, 0.8622], ["O", 0.1012, 0.7318, 0.8577], ["O", 0.4772, 0.5055, 0.9613], ["O", 0.3069, 0.1627, 0.6556], ["O", 0.1823, 0.4648, 0.9108], ["Ti", 0.5141, 0.3175, 0.7856], ["O", 0.0064, 0.8316, 0.6964], ["N", 0.1503, 0.3379, 0.7928], ["O", 0.5, 0.8702, 0.7067], ["O", 0.5331, 0.6323, 0.8113], ["O", 0.8776, 0.7392, 0.8451], ["O", 0.7269, 0.2464, 0.8552], ["O", 0.696, 0.8545, 0.6588], ["O", 0.3435, 0.0109, 0.8484], ["Ti", 0.3871, 0.639, 0.7973], ["O", 0.1742, 0.3737, 0.9626], ["O", 0.6762, 0.5852, 0.7208], ["N", 0.0795, 0.0618, 0.817], ["O", 0.8031, 0.6641, 0.6601], ["O", 0.0009, 0.4802, 0.6612], ["Sc", 0.5642, 0.282, 0.8706], ["O", 0.5675, 0.1318, 0.8996], ["Ti", 0.8144, 0.4658, 0.9304], ["Ti", 0.3298, 0.3275, 0.6785], ["Sc", 0.4923, 0.3568, 0.937], ["O", 0.5066, 0.9773, 0.6588], ["O", 0.1808, 0.1567, 0.7022], ["Ti", 0.1584, 0.8398, 0.762], ["Ti", 0.2145, 0.3302, 0.8886], ["O", 0.5097, 0.1765, 0.7594], ["O", 0.4572, 0.8315, 0.7934], ["O", 0.8365, 0.3287, 0.9138], ["O", 0.7757, 0.8798, 0.8123], ["O", 0.3051, 0.9864, 0.702], ["O", 0.9721, 0.4828, 0.9577], ["Sc", 0.0031, 0.3374, 0.9354], ["Ti", 0.6739, 0.1527, 0.9364], ["N", 0.0288, 0.3323, 0.7078], ["Ti", 0.003, 0.6589, 0.703], ["Ti", 0.0552, 0.3235, 0.7535], ["N", 0.1639, 0.3321, 0.6598], ["N", 0.2117, 0.4734, 0.7808], ["O", 0.9518, 0.6542, 0.9115], ["N", 0.8376, 0.9895, 0.7054]]}, "definitions": "The barrier for holes is the channel's valence edge less the insulator's, and that for electrons is the insulator's conduction edge less the channel's. By our own rule, the glass's valence edge passes over one filled level for every 20 anions, which in oxides usually puts it 0.2 to 0.7 eV under the highest, and with nitrogen can put it further. Its conduction edge passes over up to as many empty levels that are spread over fewer than ten atoms.", "run_times": ["r²SCAN and HSE06 on the channel's crystal (4 atoms): 11 s on 16 vCPUs (Intel Xeon).", "melt, quench and vibrations of the glass with PET-MAD, 6 runs (109 atoms): 1,769 to 2,134 s each on 4 vCPUs (AMD EPYC).", "r²SCAN relaxation of the glass in the DFT code, 6 runs (109 atoms): 274 to 706 s each on 16 vCPUs (Intel Xeon).", "levels of the glass in the DFT code, once with HSE06 and twice with dielectric-dependent PBE0, 6 runs (109 atoms): 483 to 839 s each on 16 vCPUs (Intel Xeon).", "melt and quench of the insulator on the channel with PET-MAD, 10 runs (288 atoms): 1,456 to 1,763 s each on 16 vCPUs (AMD EPYC).", "r²SCAN relaxation of the stack in the DFT code, 10 runs (378 atoms): 336 to 962 s each on 16 vCPUs (AMD EPYC, Intel Xeon)."]}